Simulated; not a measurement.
{"material": "amorphous SiO₂/largely crystalline HfO₂ with an oxide layer of 75% Zr and 25% Nd", "family": "dipole layers between amorphous silica and largely crystalline hafnia", "design": {"dopant": "Zr", "codopant": "Nd", "share": 25}, "added_cations_1e14_per_cm2": {"Nd": 1.81, "Zr": 5.44}, "method": "Learned potentials made this structure. NEP89 quenched the two films, and PET-MAD relaxed them, and then, with every mass set to 25 u, melted the middle of the stack at 5000 K, held it at 3200 K for 4.5 ps, cooled it to 1400 K in 9 ps and then to 100 K, and relaxed it. r²SCAN in our DFT code at 500 eV (PAW, Γ point, dipole correction) then relaxed it for up to 12 steps, towards 0.12 eV/Å. Atoms tagged 0 stayed where the potentials put them, and those tagged 2 moved as one body. The undoped stacks' and crystalline oxides' values were calculated beforehand in our DFT code, with the same PAW files. A threshold shift is the vacuum step of a blank, which is the same stack with a layer of HfO₂, less this stack's. The learned potential is poor for open 4f shells, so it melted La in place of Nd, and only the DFT relaxation tells the two apart. There Nd is trivalent, with its 4f electrons held in the core, so their levels are left out of the gap.", "check_against_measurements": "This method missed its check: for six elements, differences between mean shifts were 0.32 V off, where 0.25 was allowed and predicting no change gives 0.44. That supports a large change's direction, and not its size. The other quantities are unchecked. No measured shift was compared for Nd. No measured shift was compared for Zr.", "limits": "There is no silicon channel, gate metal or fixed charge, and the layer was put at the interface by hand. The potentials have no explicit long-range electrostatics. PET-MAD's energies favour large dipoles more than r²SCAN's do, so it probably exaggerates differences between layers. The slab's free faces can set its gap. The melt's height is fixed by an assumed volume for each oxide, which the added thickness mostly repeats.", "note": "This is one small glass. Its step scatters from glass to glass by 0.6 to 1.2 V, depending on the layer, so only the mean of many is a prediction. A state's shares are as our DFT code divides it among the atoms, and another division would give other shares.", "caution": "Some of these results are doubtful; see the notes after them.", "zero_of_the_shifts": "The blank only adds HfO₂ to HfO₂, which should shift nothing, yet its vacuum step lies 0.26 ± 0.05 V from that of the stack with no layer, for an unknown cause. So the zero of these shifts is unsure by about that much, and those from the blank were mostly more negative than the measured ones. This layer's mean shift is negative from the blank and positive from the stack with no layer, so the calculation doesn't show which way it moves a threshold.", "threshold_shift_of_all_cells_V": {"mean": -0.208, "standard_error": 0.073, "cells": 128, "mean_from_the_stack_with_no_layer": 0.056}, "r2SCAN": {"vacuum_step_hafnia_less_silica_eV": -0.248, "slab_gap_eV": 3.692, "highest_filled_state_shares": {"Si": 0.0, "O": 0.96, "Hf": 0.04, "Zr": 0.0, "Nd": 0.0}, "lowest_empty_state_shares": {"Si": 0.01, "O": 0.4, "Hf": 0.17, "Zr": 0.38, "Nd": 0.04}, "threshold_shift_V": -1.148, "largest_force_left_eV_per_angstrom": 0.274, "dopants": {"Nd": {"effective_coordination_number": 5.92, "oxygen_bond_angstrom": 2.464, "share_of_its_oxygens_on_Si": 0.42, "share_of_its_oxygens_on_Hf": 0.58}, "Zr": {"effective_coordination_number": 4.96, "oxygen_bond_angstrom": 2.064, "share_of_its_oxygens_on_Si": 0.29, "share_of_its_oxygens_on_Hf": 0.71}}, "Si_O_Si_bridges": 42, "oxygens_on_one_Si": 12, "O_O_bonds": 0}, "structure_from_the_learned_potentials": {"cell_angstrom": [10.5, 10.5, 29.0], "elements": "Si O O Si O O O O O O O O O O Si O O O O Si O Si O Si O O O Si O O Si O Si Si O O O O O Si O O Si Si Si Si Si O O O O O O Si Si O O O Si Si Si Si O O O O O O Si Si O O O O Hf O O Hf Hf O O Hf O O O O O Hf Hf O O Hf Hf O O Hf O O O O O Hf O O O Hf Hf Hf O O Hf O O O Hf O O O O O O O O Hf O Hf Hf Hf Hf O O O O O O O O Hf Hf Hf Hf O O O O Zr O O Zr Zr Zr O O O O O O Zr O Zr O O O Nd O O Nd", "tags": "10011111001101001000000010101101100110010001010000011001001111001111100122122122222111111222112121112121222112121222112211221121211122121222111111111111111111111111111", "positions_angstrom": [[5.98, 4.522, 9.434], [6.033, 1.217, 6.209], [3.886, 8.082, 8.525], [3.278, 5.909, 14.166], [1.515, 1.178, 11.972], [7.174, 5.222, 10.295], [0.491, 10.189, 10.063], [6.57, 3.048, 9.04], [4.447, 2.524, 7.936], [1.002, 2.716, 5.172], [1.406, 3.714, 11.484], [7.93, 1.413, 10.545], [8.086, 0.843, 7.895], [1.036, 7.875, 9.331], [3.244, 1.565, 8.465], [6.092, 9.52, 7.741], [8.148, 6.364, 12.42], [9.304, 9.105, 7.944], [6.905, 5.936, 5.938], [1.547, 9.244, 5.776], [5.449, 5.414, 8.188], [9.769, 4.477, 8.405], [0.288, 3.91, 7.305], [2.596, 6.413, 5.899], [5.192, 9.528, 12.831], [10.462, 9.365, 5.497], [9.242, 8.298, 10.438], [6.982, 0.121, 6.911], [4.508, 7.333, 11.37], [0.84, 1.502, 17.838], [2.14, 1.703, 5.787], [8.385, 3.645, 12.02], [3.851, 5.866, 11.157], [4.805, 9.402, 8.712], [7.857, 9.764, 5.843], [9.102, 3.103, 8.926], [3.447, 5.367, 12.643], [8.753, 5.523, 7.715], [1.642, 5.239, 5.301], [2.425, 2.415, 11.472], [5.622, 3.816, 6.036], [9.032, 7.354, 5.88], [8.516, 5.862, 6.151], [7.906, 2.03, 12.056], [4.952, 2.414, 6.385], [1.319, 10.154, 11.494], [9.152, 8.893, 6.309], [4.192, 6.049, 5.88], [2.104, 0.169, 5.235], [2.278, 7.878, 5.194], [9.487, 4.816, 5.29], [2.898, 2.044, 9.964], [0.426, 6.081, 12.1], [5.515, 5.344, 6.552], [2.284, 7.912, 8.276], [5.201, 9.547, 10.261], [2.138, 6.531, 7.454], [2.01, 1.713, 7.423], [10.238, 8.907, 9.311], [1.067, 5.221, 10.884], [7.494, 5.009, 11.869], [7.9, 2.058, 9.052], [3.814, 0.082, 8.303], [1.738, 9.137, 7.38], [0.013, 5.137, 9.672], [9.102, 1.448, 12.959], [4.722, 4.667, 10.479], [3.619, 2.589, 12.544], [4.383, 8.976, 11.55], [0.465, 4.179, 5.715], [3.65, 2.209, 5.438], [2.794, 9.413, 11.432], [7.273, 9.975, 23.761], [2.025, 2.964, 23.779], [6.601, 9.7, 18.133], [2.025, 9.969, 23.766], [4.468, 6.461, 23.828], [9.954, 8.245, 17.295], [5.897, 2.964, 22.287], [9.712, 2.968, 23.825], [7.272, 2.972, 23.755], [0.652, 9.97, 22.295], [9.714, 6.472, 23.818], [8.617, 8.608, 13.727], [9.29, 3.083, 16.588], [5.839, 1.025, 17.447], [1.142, 4.602, 17.696], [5.034, 2.652, 18.422], [7.531, 4.335, 19.748], [2.025, 6.472, 23.777], [4.468, 2.959, 23.822], [0.654, 2.971, 22.304], [10.413, 3.306, 18.469], [0.867, 2.84, 20.17], [10.037, 4.719, 22.009], [2.606, 8.257, 18.917], [2.061, 8.217, 21.815], [8.121, 8.507, 17.898], [7.784, 0.534, 15.131], [6.196, 4.885, 12.839], [7.309, 8.219, 21.81], [9.566, 10.376, 14.286], [10.036, 8.22, 22.003], [0.722, 7.786, 18.712], [2.064, 4.722, 21.822], [8.567, 8.22, 23.392], [3.317, 1.212, 23.4], [3.908, 8.628, 16.056], [3.302, 6.801, 16.92], [7.311, 4.727, 21.806], [1.804, 1.035, 19.677], [4.468, 9.962, 23.825], [6.784, 10.129, 20.006], [9.714, 9.97, 23.818], [8.564, 1.219, 23.389], [7.308, 1.22, 21.803], [9.08, 4.97, 18.617], [8.387, 4.673, 14.731], [10.036, 1.223, 22.005], [4.781, 1.213, 22.004], [2.446, 9.498, 17.122], [3.705, 6.776, 19.628], [4.786, 4.716, 22.012], [3.316, 8.211, 23.401], [4.311, 4.448, 17.844], [2.698, 4.682, 16.598], [8.564, 4.719, 23.392], [8.628, 0.71, 20.092], [5.898, 9.965, 22.292], [6.442, 6.008, 19.658], [10.484, 10.396, 20.071], [3.349, 1.861, 18.768], [2.061, 1.224, 21.815], [4.784, 8.213, 22.01], [4.931, 8.518, 17.924], [7.274, 6.471, 23.771], [6.92, 3.613, 17.714], [0.655, 6.47, 22.3], [5.903, 6.466, 22.298], [3.32, 4.713, 23.405], [7.594, 1.92, 16.627], [5.893, 9.093, 15.52], [6.558, 6.268, 16.501], [9.553, 6.664, 16.245], [10.432, 9.633, 15.926], [8.285, 5.188, 16.66], [2.848, 9.879, 19.904], [3.721, 0.062, 15.119], [5.04, 6.361, 18.286], [9.674, 7.689, 12.232], [1.875, 0.936, 16.152], [5.742, 2.288, 15.159], [1.86, 5.433, 14.792], [6.429, 1.896, 12.724], [0.378, 9.433, 12.64], [3.823, 7.424, 14.339], [2.453, 5.894, 10.344], [5.068, 3.409, 13.654], [4.341, 4.89, 14.932], [5.643, 0.277, 14.412], [5.955, 3.025, 20.133], [0.494, 1.372, 14.757], [8.288, 0.697, 18.053], [6.701, 7.087, 14.361], [8.78, 2.66, 19.797], [2.622, 2.763, 15.954], [10.254, 3.564, 14.137]]}, "structure_after_r2SCAN": {"cell_angstrom": [10.5, 10.5, 29.0], "elements": "Si O O Si O O O O O O O O O O Si O O O O Si O Si O Si O O O Si O O Si O Si Si O O O O O Si O O Si Si Si Si Si O O O O O O Si Si O O O Si Si Si Si O O O O O O Si Si O O O O Hf O O Hf Hf O O Hf O O O O O Hf Hf O O Hf Hf O O Hf O O O O O Hf O O O Hf Hf Hf O O Hf O O O Hf O O O O O O O O Hf O Hf Hf Hf Hf O O O O O O O O Hf Hf Hf Hf O O O O Zr O O Zr Zr Zr O O O O O O Zr O Zr O O O Nd O O Nd", "tags": "10011111001101001000000010101101100110010001010000011001001111001111100122122122222111111222112121112121222112121222112211221121211122121222111111111111111111111111111", "positions_angstrom": [[5.989, 4.481, 9.43], [6.033, 1.217, 6.209], [3.886, 8.082, 8.525], [2.92, 5.283, 14.09], [1.405, 1.066, 11.954], [7.168, 5.123, 10.356], [0.381, 10.138, 10.037], [6.59, 3.012, 9.012], [4.447, 2.524, 7.936], [1.002, 2.716, 5.172], [1.316, 3.566, 11.424], [8.033, 1.293, 10.452], [8.086, 0.843, 7.895], [1.029, 7.844, 9.32], [3.244, 1.565, 8.465], [6.092, 9.52, 7.741], [8.289, 6.044, 12.506], [9.304, 9.105, 7.944], [6.905, 5.936, 5.938], [1.547, 9.244, 5.776], [5.449, 5.414, 8.188], [9.769, 4.477, 8.405], [0.288, 3.91, 7.305], [2.596, 6.413, 5.899], [4.895, 9.395, 12.876], [10.462, 9.365, 5.497], [9.185, 8.138, 10.368], [6.982, 0.121, 6.911], [4.371, 7.211, 11.35], [0.475, 0.632, 17.741], [2.14, 1.703, 5.787], [8.463, 3.475, 11.986], [3.804, 5.712, 11.131], [4.805, 9.402, 8.712], [7.857, 9.764, 5.843], [9.113, 3.098, 8.9], [3.356, 5.089, 12.545], [8.753, 5.523, 7.715], [1.642, 5.239, 5.301], [2.343, 2.287, 11.46], [5.622, 3.816, 6.036], [9.032, 7.354, 5.88], [8.516, 5.862, 6.151], [7.909, 1.894, 11.95], [4.952, 2.414, 6.385], [1.214, 10.049, 11.451], [9.152, 8.893, 6.309], [4.192, 6.049, 5.88], [2.104, 0.169, 5.235], [2.278, 7.878, 5.194], [9.487, 4.816, 5.29], [2.858, 1.97, 9.959], [0.573, 6.006, 12.081], [5.515, 5.344, 6.552], [2.284, 7.912, 8.276], [5.147, 9.463, 10.287], [2.138, 6.531, 7.454], [2.01, 1.713, 7.423], [10.19, 8.832, 9.308], [1.08, 5.092, 10.855], [7.482, 4.798, 11.924], [7.929, 2.042, 9.027], [3.814, 0.082, 8.303], [1.738, 9.137, 7.38], [-0.029, 5.129, 9.688], [8.941, 1.194, 12.966], [4.728, 4.556, 10.455], [3.539, 2.398, 12.519], [4.247, 8.847, 11.512], [0.465, 4.179, 5.715], [3.65, 2.209, 5.438], [2.677, 9.313, 11.317], [6.929, 8.836, 23.577], [1.681, 1.825, 23.594], [6.391, 8.825, 17.759], [1.682, 8.829, 23.582], [4.125, 5.322, 23.644], [10.008, 7.63, 17.125], [5.554, 1.825, 22.103], [9.369, 1.829, 23.64], [6.929, 1.832, 23.571], [0.309, 8.83, 22.111], [9.37, 5.332, 23.634], [8.684, 8.205, 13.7], [9.045, 2.379, 16.496], [5.538, 0.141, 17.025], [0.838, 3.695, 17.494], [4.631, 1.675, 18.144], [7.161, 3.276, 19.601], [1.681, 5.332, 23.593], [4.125, 1.82, 23.638], [0.311, 1.831, 22.12], [10.165, 2.422, 18.418], [0.651, 1.801, 20.028], [9.694, 3.58, 21.825], [2.215, 7.144, 19.026], [1.718, 7.077, 21.631], [8.073, 7.921, 17.354], [7.566, -0.127, 14.982], [6.195, 4.721, 12.915], [6.966, 7.079, 21.626], [9.44, 10.022, 14.202], [9.692, 7.081, 21.819], [0.339, 6.694, 18.656], [1.72, 3.582, 21.638], [8.224, 7.08, 23.208], [2.973, 0.072, 23.216], [3.515, 7.756, 16.147], [2.979, 5.912, 17.004], [6.967, 3.587, 21.622], [1.484, -0.038, 19.503], [4.124, 8.822, 23.641], [6.595, 9.061, 19.672], [9.37, 8.83, 23.634], [8.22, 0.08, 23.205], [6.964, 0.08, 21.619], [8.81, 4.053, 18.669], [8.161, 4.123, 14.778], [9.693, 0.083, 21.821], [4.438, 0.073, 21.819], [1.903, 8.43, 17.185], [3.451, 5.748, 19.635], [4.443, 3.576, 21.828], [2.973, 7.072, 23.216], [4.017, 3.561, 17.805], [2.482, 3.837, 16.486], [8.221, 3.58, 23.208], [8.302, -0.272, 19.887], [5.555, 8.826, 22.108], [6.095, 4.992, 19.703], [10.145, 9.362, 19.749], [3.05, 0.654, 18.454], [1.717, 0.084, 21.631], [4.441, 7.074, 21.826], [4.709, 7.6, 17.882], [6.931, 5.331, 23.587], [6.605, 2.783, 17.601], [0.312, 5.33, 22.116], [5.56, 5.326, 22.113], [2.976, 3.573, 23.221], [7.372, 1.248, 16.461], [5.626, 8.269, 15.522], [6.497, 5.515, 16.699], [9.341, 6.084, 16.062], [10.375, 9.14, 15.745], [8.189, 4.478, 16.75], [2.518, 8.836, 19.872], [3.363, -0.782, 15.331], [4.8, 5.473, 18.274], [9.694, 7.452, 12.126], [1.609, 0.156, 16.144], [5.61, 1.697, 14.982], [1.562, 4.49, 14.593], [6.378, 1.96, 12.38], [0.28, 9.268, 12.549], [3.023, 6.845, 14.437], [2.453, 5.704, 10.238], [5.114, 3.037, 13.552], [4.048, 4.353, 14.87], [5.254, -0.384, 14.704], [5.581, 1.893, 19.876], [0.361, 0.955, 14.745], [7.926, -0.016, 17.881], [7.266, 6.574, 14.688], [8.513, 1.709, 19.736], [2.63, 1.907, 16.051], [10.105, 3.09, 14.141]]}, "notes_on_the_results": {"known_limit": "Where our DFT code holds a lanthanide's 4f shell in the core, it uses pslibrary's PAW files with an added f projector. That projector was set by agreement with VASP, so a repeat in VASP isn't wholly independent. "}, "run_times": ["melt and quench of 2 cells with the learned potential PET-MAD, 64 runs (167 atoms): 2,151 to 5,577 s each on 4 vCPUs (AMD EPYC, Intel Xeon).", "r²SCAN relaxation in our DFT code, 128 runs (167 atoms): 138 to 775 s each on 16 vCPUs (AMD EPYC, Intel Xeon).", "HSE06 single point in our DFT code, 4 runs (167 atoms): 468 to 963 s each on 16 vCPUs (AMD EPYC, Intel Xeon)."]}